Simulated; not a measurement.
{"formula": "Ba7Sr6", "space_group": "Cm", "property": "orbital make-up of the electronic states", "method": {"name": "r²SCAN, with Löwdin's projections of the states", "program": "our DFT code", "known_error": "In our tests on 61 crystals, our DFT code and VASP agreed within 0.05 eV on a centre and 1 point on a share nine times in ten, but another choice of orbitals often changes a share by 10 to 60% of itself, and typically moves a centre by 0.1 eV, or by 0.3 for an early metal's d and 0.7 for a metal's p."}, "notes": ["Our DFT code projects the states on free atoms' orbitals, made orthogonal by Löwdin's method, and our own script averages over energy, so counts and shares are approximate."], "caution": "Some of these results are doubtful; see the notes after them.", "structure": {"cell": {"a": 13.976, "b": 8.191, "c": 15.051, "beta": 106.66}, "sites": [["Ba", "2a", 0, 0, 0], ["Ba", "2a", 0.0512, 0, 0.7472], ["Ba", "2a", 0.1687, 0, 0.515], ["Ba", "4b", 0.2454, 0.253, 0.9719], ["Ba", "4b", 0.4126, 0.2479, 0.5085], ["Sr", "2a", 0.2525, 0, 0.2459], ["Sr", "2a", 0.4317, 0, 0.8013], ["Sr", "2a", 0.5384, 0, 0.1054], ["Sr", "2a", 0.6232, 0, 0.3833], ["Sr", "2a", 0.7146, 0, 0.6858], ["Sr", "2a", 0.9093, 0, 0.2466]], "relaxed_in": "r²SCAN", "starting_structure": "a calculated one from the Alexandria database"}, "values": {"filled_shells": null, "shares_at_the_fermi_level_percent": null}, "ground_state": {"method": "r²SCAN", "program": "our DFT code", "energy_above_hull_meV_per_atom": 92, "magnetic_order": "ferrimagnetic", "kind_of_order_is_decided_in_this_method": false}, "notes_on_the_results": {"notes": ["A run for this analysis departs from the ground state's: a moment differs by 0.16 μB. So one of the two isn't converged, or they are in different states. For that reason its figures, which follow, don't count as the crystal's values. Filled states per atom, of the shells that this analysis covers, with their centre, and in brackets their mean energies around the 10% and the 90% mark: Ba 5p, 6.0 electrons at −14.58 eV (−14.88 to −14.35). Energies are from the Fermi level, and states are counted down to −17 eV. A shell may have gaps between its marks, and a little weight in a distant band can pull either one far out.", "A run for this analysis departs from the ground state's: a moment differs by 0.16 μB. So one of the two isn't converged, or they are in different states. For that reason its figures, which follow, don't count as the crystal's values. States at the Fermi level, per eV and per atom of each element: Ba 5d 0.981 and Sr 4d 0.527. So the states there are 58% Ba 5d, 27% Sr 4d and 16% in other orbitals. The d shells of Ba and Sr are wide enough to take in part of their neighbours' states, so their shares can be too high. All the states, of both spins, per eV and atom: 0.917 at the Fermi level. Below it they average 1.377 over 0.3 eV and 1.034 over 1.5 eV, and above it 1.077 and 1.886. Within 1.5 eV of the Fermi level, and averaged over about 0.1 eV, that density is highest (2.96) at +1.20 eV. It is lowest (0.51) at the lower end of that range.", "The remaining notes are on the crystal's structure and ground state.", "The crystal's relaxation began in space group R-3m with 13 atoms in the primitive cell, and didn't keep that symmetry.", "The magnetic order is undecided, since the lowest states are too close to rank with confidence. DFT often gives a metal weak moments that the real one lacks, so this one's may not be real."]}, "run_times": {"this_property": ["Our DFT code, r²SCAN single point with density of states, 2 runs (13 atoms, 75 k-points, 500-point k-mesh for the density of states, spin-polarised): 54 to 85 min each on 16 vCPUs (Intel Xeon).", "Our DFT code, r²SCAN single point with density of states, 4 runs (13 atoms, 256 k-points, 500-point k-mesh for the density of states, spin-polarised): 27 to 57 min each on 32 vCPUs (Intel Xeon), summing to 3.0 h.", "Our DFT code, r²SCAN single point with density of states, with its SCF unconverged, 2 runs (13 atoms, 256 k-points, 500-point k-mesh for the density of states, spin-polarised): 18 to 28 min each on 16 vCPUs (Intel Xeon).", "Together these used 144 vCPU-hours.", "Of these, the runs added for the analysis of the shells (methods run: r²SCAN) used 79 vCPU-hours.", "Of these, the runs added for the analysis of the Fermi level (methods run: r²SCAN) used 65 vCPU-hours.", "A calculation may also rest on runs that weren't added for it."]}}